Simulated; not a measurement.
{"formula": "ZrNbAg", "space_group": "P4/nmm", "property": "orbital make-up of the electronic states", "method": {"name": "r²SCAN, with Löwdin's projections of the states", "program": "our DFT code", "known_error": "In our tests on 61 crystals, our DFT code and VASP agreed within 0.05 eV on a centre and 1 point on a share nine times in ten, but another choice of orbitals often changes a share by 10 to 60% of itself, and typically moves a centre by 0.1 eV, or by 0.3 for an early metal's d and 0.7 for a metal's p."}, "notes": ["Our DFT code projects the states on free atoms' orbitals, made orthogonal by Löwdin's method, and our own script averages over energy, so counts and shares are approximate.", "A shell's centre is the mean energy of the middle 80% of its filled states, over all its element's atoms, and its marks are the means around their 10% and 90% points. Its count includes its share of the bonds, so a formally empty shell has one too.", "Energies are from the Fermi level, and states are counted down to −12 eV, or −17 for Zr 4d and Nb 4d. A shell may have gaps between its marks, so its centre is a mean and needn't be a level. Weight in a distant band can pull a mark far out, and the centre too.", "Densities of states are of both spins, and are converged to about 5%, except beside narrow peaks and in dips. Those at the Fermi level are averaged over about 0.1 eV, so beside a steep edge they take in its tail.", "The rest of the states lies in shells that aren't named, such as most elements' outer s, or in no orbital, as between the atoms. Most metals' empty p shells aren't projected on, so their neighbours' counts and shares take in part of that weight."], "values": {"filled_shells": {"Zr 4d": {"electrons_per_atom": 3.1, "centre_eV": -1.71, "lower_mark_eV": -4.5, "upper_mark_eV": -0.3}, "Nb 4d": {"electrons_per_atom": 4.3, "centre_eV": -1.57, "lower_mark_eV": -3.0, "upper_mark_eV": -0.4}, "Ag 4d": {"electrons_per_atom": 9.7, "centre_eV": -5.35, "lower_mark_eV": -6.3, "upper_mark_eV": -4.3}}, "states_at_the_fermi_level_per_eV_per_atom": 0.83, "mean_states_per_eV_per_atom_in_ranges_from_the_fermi_level": {"−1.5 to 0 eV": 0.97, "−0.3 to 0 eV": 0.88, "0 to 0.3 eV": 0.83, "0 to 1.5 eV": 0.76}, "shares_at_the_fermi_level_percent": {"Zr 4d": 39, "Nb 4d": 39, "Ag 4d": 2, "the rest": 20}, "states_at_the_fermi_level_per_eV_per_atom_of_its_element": {"Zr 4d": 0.98, "Nb 4d": 0.96, "Ag 4d": 0.048}}, "structure": {"origin_choice": 2, "cell": {"a": 3.425, "c": 9.833}, "sites": [["Zr", "2c", 0.25, 0.25, 0.2463], ["Nb", "2c", 0.25, 0.25, 0.576], ["Ag", "2c", 0.25, 0.25, 0.9243]], "relaxed_in": "r²SCAN", "starting_structure": "a calculated one from the Alexandria database"}, "ground_state": {"method": "r²SCAN", "program": "our DFT code", "energy_above_hull_meV_per_atom": 8, "magnetic_order": "none"}, "notes_on_the_results": {"notes": ["Within 1.5 eV of the Fermi level the density of states, per eV and atom and averaged over about 0.1 eV, is highest (1.64) at −1.15 eV. It stays above half of that from −1.33 to −0.48 eV. Within 1.5 eV of the Fermi level it is lowest (0.34) at +0.95 eV."]}, "run_times": {"this_property": ["Our DFT code, r²SCAN single point with density of states (6 atoms, 400 k-points, 2,527-point k-mesh for the density of states): 31 s on 4 vCPUs (AMD EPYC)."]}}